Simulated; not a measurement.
{"film": "Rh", "face": "Rh(211)", "precursor": "[RhCl(CO)2]2", "co_reactants": ["SiH4"], "about": "A calculated cycle of thermal atomic layer deposition (ALD), in growth on one face of the film itself, so it says nothing of nucleation on another material. Its values are calculated, and use a measurement only where they say so. The precursor and the process may never have been tried, and volatility wasn't calculated. * marks an adsorbed species, (g) a gas and (s) a solid. Formulas show which atoms are joined, and no multiple bonds.", "caveat": "In rev-vdW-DF2's tests of this slab with Cl, CO and an adatom, a finer k-mesh than the energies' moved an energy of adsorption by up to 0.02 eV (1.3%), a wider cell (where the site was the same) by 0.006 eV (0.4%), and more held layers by 0.03 eV (1.7%), where the percentages are of those energies' mean size. The clean slab has no moment in rev-vdW-DF2, but r²SCAN+rVV10 has a magnetic state that is 2 meV an atom lower, which isn't used.", "series": ["Thermal ALD on Rh(211) with SiH4, in which the metal's precursor changes", "Thermal ALD on Rh(211) from [RhCl(CO)2]2, in which the co-reactant changes", "Thermal ALD from [RhCl(CO)2]2 and SiH4, in which the film or its face changes"], "conditions": "[RhCl(CO)2]2 at 10 Pa for 2 s, then SiH4 at 100 Pa for 10 s, each followed by 5 s in vacuum. Single RhCl(CO)2 units are in equilibrium with larger molecules, which are taken to land as such units with no barrier.", "method": {"slab": "The slab was cut from the crystal at rev-vdW-DF2's lattice (a = 3.811 Å), and is 8.4 Å thick, with its lowest 50% of atoms held. It has (111) terraces three atoms wide, between (100) steps.", "dft": "Plane-wave PAW DFT in our DFT code. Each adsorbed fragment and each step was calculated alone on a slab about 11 to 14 Å wide. Learned potentials proposed poses and paths, and rev-vdW-DF2 gave the structures and the adsorbates' harmonic vibrations. r²SCAN+rVV10, optB88-vdW and RPBE are single points on those. optB88-vdW is close kin to rev-vdW-DF2, so their agreement shows little. RPBE has no dispersion, and can leave a molecule unbound on those structures, which acts as a false barrier to its landing, so its kinetics means little for bulky precursors.", "network": "The steps were listed by rule: the loss of each ligand, the scissions of small fragments, chosen transfers of H and of ligands, and the ways to volatile products. A step outside that list may be faster. A metal complex or silane that any of our cycles doses is taken only in the pose in which it lands, even where a step makes it on the face. Some have a form that is lower by 0.2 to about 2 eV, so such a step can be far too slow. No step here joins C* to C2*, which can matter. ", "rates": "Harmonic transition-state theory, on the adsorbates' own modes less a saddle's lowest, with those under 50 cm⁻¹ raised to that, and ideal gases with their full entropy. There's no tunnelling, and equivalent paths count once. Diffusion and a molecule's landing in its adsorbed state are assumed to have no barrier. An atom joins or leaves a solid, with no barrier, as a bare adatom. On a flat face a lone one usually lies well above the solid, so the last ligand may leave more easily at a real step or island. A metal atom can also do so with one of the face's O, as at a kink, and in a further run with one halogen. Either can give etching, which may or may not be real. Where DFT's layers of a compound film's own elements, or of Al or Zn, gather into islands, atoms also pass straight between those and the solids, which can speed etching as well as growth, though a step's values are a lone adatom's. Other atoms first have to leave theirs.", "simulation": "Our own mean-field rate equations, with 15 sites a nm² and nothing fitted to measurements, ran from the clean face for up to 100 cycles. Residues can go on building up for thousands, so even a growth that isn't marked as still changing may later fall, or stop. By-products never return, one with a metal, Si or B but no C or H leaves no faster than its vapour pressure in that functional allows (where it isn't also a reactant, and the calculated solids and 100 Pa of O2 can make it up; RPBE's is often many powers of ten above the others', and can give false etching), and the face keeps its structure. In a cycle, residues stay on top and block the face, and a solid that their chemical potentials favour is only noted. The precursor was also run by itself, on the steps that all its cycles on this face share, and once more with its metal's carbides, nitrides, oxides and phosphides free to grow and one atomic layer of the film within reach. Any carbon of its own can also become graphite, with no barrier, in a third such run, and in no other. In those three its own O, and its N except on a nitride, are crowded as its other fragments are. No other solid has a surface of its own, so the model can miss the growth of an oxide that ends a real window. The cycles ended sooner only where they repeated exactly, or were very slow to integrate. Any others are marked as still changing if their deposit varied by over 5% plus 0.005 atoms a nm² in the last 30, unless they swing. A swing's mean can depend on the time steps. Si or B that nothing takes up stays adsorbed, so its dose limits itself by assumption. Bare foreign adatoms that are under 1e-20 a site name no solid, unless the face also holds islands of them, or bare carbon chains. A gas whose solids weren't calculated is assumed to have another halide's vapour pressure: RhCl3 takes RhI3's. In rev-vdW-DF2 at 300 °C, 37 pairs of one metal's like chlorides, bromides and iodides, of which at least one was under 100 Pa, differed by a mean 0.8 powers of ten (6% of the free energy of vaporisation), and Mo's and Rh's fluorides by up to 4.", "crowding": "A fragment's binding weakens as in DFT's layers of it, or of one with the same two or more atoms other than H, and steeply beyond the densest, which a small cell can make too sharp for a large ligand. Any other, and NH3, is raised by the layer's spreading pressure times its van der Waals footprint, and if it's volatile by at most its binding. Any attraction in DFT's layers is left out, unless single atoms gather into islands. A gas with a calculated vapour pressure counts as volatile above 1e-4 Pa, a sharp switch that can itself start or stop the growth. Only this cycle's own layers lend their curves, so another cycle on this face may crowd the same fragment differently. A molecule that may lie on top of the layer takes almost no room, so one that evaporates slowly can pile up past a layer. A metal complex's saddle is raised as its reactants are, and any other by the mean of its two sides. There are no hydrogen bonds between unlike species, so NH3 and H2O are hindered too much. In 5678 of our rev-vdW-DF2 calculations of a fragment or a saddle in a layer of another, made after this rule was chosen, the mean rise was 0.52 eV, and 0.80 eV by this rule, whose mean error was 0.50 eV (77% of the rises' mean size). 40% of those layers were of O, CO, Cl or F, and 75% on pure metals. A full layer can jam, since a step's products need their whole size in it, which can give a false lack of growth. Growth can be very sensitive to those sizes: making one residue 7% smaller cut one cycle's a hundredfold, and giving fragments that differ only in H their own sizes, in place of one, moved some onsets by over 200 K, in several functionals alike. The model also assumes that H crowds only H, that bare metal atoms crowd only each other, that a co-reactant's own O, N, halogen, Si, B, Al or Zn species crowd only each other (but for O beside a halide or oxide precursor), and that all the rest crowd each other. In DFT's layers those groups do crowd each other. The assumption stands in for a real layer's defects and for reactions on top of it, so the groups' amounts can add up to more than a real face holds. One further run has a single group."}, "checks_against_measurements": ["This model missed our pass mark against published processes (70% of each outcome right, and temperatures within 50 K, better than guessing their median and 75% in order). So did an earlier version, whose cases guided its changes. It ran at its own doses, on flat faces, and is fitted to no case, but wasn't built blind to any. Growth counted, self-limited or not, at any temperature that the paper tried, unless one foreign solid stayed favoured. The figures are rev-vdW-DF2's. Its new cases are too few for a pass. Of 6 processes that grew the metal, it grew it in 3, but all of those are just old cases with one more dose. In 6 that grew an oxide or a nitride, it grew no metal, but nothing else either. For 7 precursors, its temperatures of decomposition were a mean 219 K from the published ones (42% of the absolute temperature; +162 K with its sign), or 120 K (23%; +40 K) if their carbon can become graphite, against 85 K for guessing their median. Many of the published ones are only upper bounds, and one is disputed. On the old cases, which are no test of the changes, it grew the metal in 19 of the 24 that did (RPBE in 4, and rev-vdW-DF2 in 2 if every adsorbate crowds every other), and wrongly in 3 of the 11 that didn't. It was off by 78 K (16%; +58 K) in 18 lowest reported temperatures of growth, against 47 K for guessing, and by 267 K (50%; +255 K) in 8 of decomposition, or 126 K (24%; +37 K) with graphite, against 86 K. Temperatures outside 50 to 650 °C count as those ends, and without graphite 9 of the 15 precursors didn't decompose below 650 °C. Most of the processes that grew the metal burn the ligands of Ru, Rh or Ir, and none confirms the model's growth from a chloride, or of a silicide or an aluminide.", "Against the tabulated enthalpies of 26 whole reactions of 12 precursors (halides, carbonyls and RuO₄), for each molecule of precursor, the mean absolute error was 1.57 eV (47% of the mean size) in rev-vdW-DF2, 1.59 (47%) in r²SCAN+rVV10, 1.94 (57%) in optB88-vdW and 1.76 (52%) in RPBE. Every one was too far uphill in every method, so the methods' spread doesn't show this error. VASP repeated three of them in all but RPBE, and was a further 0.05 to 0.36 eV uphill (2% to 13% of the error). In rev-vdW-DF2, 93 differences between them of over 0.3 eV (5.1 on average) were 15% off, and 95% had the right sign. So rev-vdW-DF2 missed our pass mark (0.5 eV and 15%). For 3 that burn two precursors' ligands, the mean absolute error was 5.53 eV (8.9% of the mean size) in rev-vdW-DF2, 4.46 (7.1%) in r²SCAN+rVV10, 5.67 (9.1%) in optB88-vdW and 4.88 (7.8%) in RPBE. So rev-vdW-DF2 missed our pass mark (the same).", "Against 15 barriers of small molecules on Ru, Rh, Ir and NiAl, derived from measurements (three are those of functionals that match molecular beams, one of them RPBE), the mean absolute error was 0.41 eV (46% of the mean size) in rev-vdW-DF2, 0.50 (55%) in r²SCAN+rVV10, 0.35 (39%) in optB88-vdW and 0.16 (18%) in RPBE. On average rev-vdW-DF2 put the 7 from the gas 0.56 eV (77%) too low, the 5 splittings on the surface 0.29 eV (31%) too low and the 3 recombinations 0.28 eV (22%) too high. In rev-vdW-DF2, 29 differences between them of over 0.2 eV (0.87 on average) were 58% off, and 86% had the right sign. So rev-vdW-DF2 missed our pass mark (0.2 eV and 25%, with differences under 50% off and 85% right in sign). RPBE met it. Trends between faces are barely tested. No measured case had a halogen, a precursor or a large ligand, or was on Mo or a silicide.", "Against 9 binding energies of H, O and small molecules on Ru, Rh and Ir, derived from measurements, the mean absolute error was 0.33 eV (29% of the mean size) in rev-vdW-DF2, 0.49 (43%) in r²SCAN+rVV10, 0.33 (29%) in optB88-vdW and 0.29 (25%) in RPBE. In rev-vdW-DF2, all of them were too strong. RPBE's error is mostly that of NH₃ and two alkanes, which it binds too weakly or not at all. In rev-vdW-DF2, 7 differences between them of over 0.2 eV (0.61 on average) were 25% off, and 100% had the right sign. So rev-vdW-DF2 missed our pass mark (0.2 eV and 25%, with differences under 50% off and 85% right in sign). Trends between faces are barely tested. No measured case had a halogen, a precursor or a large ligand, or was on Mo or a compound."], "this_network": {"fragments": 59, "steps": {"with a saddle": 79, "with no saddle on their lowest proposed path": 6, "with an estimated top": 2, "dropped, since a fragment of theirs falls apart by itself": 7}, "layers": 15}, "how_steps_are_given": "Each functional's list is the reaction energy and the barrier (electronic, in eV), and log10 of the rate constant per second at 200, 300 and 400 °C. All are for the bare face, and count from reactants that lie apart, so crowding changes them. A rate is the constant times each reactant's coverage, and a landing's is for one site at its dose's pressure. The bonds and the prefactor are rev-vdW-DF2's, and the prefactor goes with the electronic barrier at 300 °C. The lists of fastest steps rank only scissions, chosen transfers and desorption, and not additions or most other reverse steps, which may be faster.", "cycle": {"simulation": "rev-vdW-DF2's at 125 °C", "outcome": "self-limited growth, with solid Rh2Si favoured", "its mean cycle's balance for each Rh atom, to two figures, without traces but with side reactions, which an endless supply of gas can make huge": "0.5 [RhCl(CO)2]2(g) + 0.45 SiH4(g) → Rh(s) + 0.098 SiHCl3(g) + 0.35 SiCl2(g) + 2 CO(g) + 0.84 H2(g)", "doubt": "For its gases to leave at 125 °C, the model's crowding has to weaken their binding: SiCl2's by at least 2.4 eV. On a real face they may stay, or react in another way.", "route": "One closed route along that cycle's net flows, for one unit of Rh. Others run beside it, so its net reaction needn't be the balance.", "net": {"reaction": "1/2 [RhCl(CO)2]2(g) + 1/2 SiH4(g) → Rh(s) + 1/2 SiCl2(g) + 2 CO(g) + H2(g)", "electronic energy, and free energy at 200, 300 and 400 °C with each gas at 1 bar, in eV": {"rev-vdW-DF2": [1.56, -0.24, -0.58, -0.92], "r²SCAN+rVV10": [1.86, 0.05, -0.29, -0.63], "optB88-vdW": [1.56, -0.24, -0.58, -0.92], "RPBE": [1.66, -0.14, -0.48, -0.82]}, "agreement": "The functionals agree on the sign at 300 °C, where they differ by up to 0.29 eV, or 60% of its mean size.", "by_other_methods": {"about": "Enthalpy at 298 K, partly from measurement. The gases and the solid's free atoms are in each method, in Gaussians, with rev-vdW-DF2's vibrations. The atoms condense by their elements' measured enthalpies of sublimation (CRC Handbook, 2000), and a compound forms from its elements in rev-vdW-DF2. It has no spin–orbit coupling, whose lowering of a heavy atom would put deposition further downhill. No rate or simulation uses it. Against the tabulated enthalpies of 12 reductions of gaseous halides and oxides by H₂, the mean absolute error was 0.46 eV (20% of the mean size) in ωB97M-V, 0.55 (23%) in ωB97M(2) and 0.35 (15%) in CCSD(T). So ωB97M-V missed our pass mark (0.5 eV and 15%). On the 26 reactions by which the slabs' methods were checked, the mean absolute error was 0.72 eV (21% of the mean size) in ωB97M-V, 0.85 (25%) in ωB97M(2) and 0.32 (9.4%) in CCSD(T). On the 3 that burn ligands, the mean absolute error was 1.68 eV (2.7% of the mean size) in ωB97M-V, 1.68 (2.7%) in ωB97M(2) and 0.32 (2.1%) in CCSD(T) (on the 1 that gave a value). No scored case had Rh or Ir.", "enthalpy_at_25_°C_eV": {"ωB97M-V": 0.49, "ωB97M(2)": 1.14}}}, "doses": [{"dose": "[RhCl(CO)2]2", "sum": "1/2 [RhCl(CO)2]2(g) + 1/2 Si* → Rh(s) + 1/2 SiCl2(g) + 2 CO(g)", "steps": [{"step": "[RhCl(CO)2]2(g) → 2 RhCl(CO)2*", "times": "1/2", "rev-vdW-DF2": [-6.38, 0.0, 3.6, 3.6, 3.5], "r²SCAN+rVV10": [-7.22, 0.0, 3.6, 3.6, 3.5], "optB88-vdW": [-6.15, 0.0, 3.6, 3.6, 3.5], "RPBE": [-3.46, 0.0, 3.6, 3.5, 2.6]}, {"step": "RhCl(CO)2* → RhCl(CO)* + CO*", "rev-vdW-DF2": [-0.51, 0.04, 12.2, 12.3, 12.3], "r²SCAN+rVV10": [-0.55, 0.05, 12.1, 12.2, 12.3], "optB88-vdW": [-0.5, 0.01, 12.5, 12.5, 12.6], "RPBE": [-0.61, 0.01, 12.5, 12.5, 12.5], "bonds_at_the_saddle": "Rh–C 2.33 Å", "log10_prefactor": 12.7}, {"step": "RhCl(CO)* → RhCl* + CO*", "rev-vdW-DF2": [-0.15, 0.28, 10.1, 10.6, 11.0], "r²SCAN+rVV10": [-0.14, 0.3, 9.9, 10.4, 10.8], "optB88-vdW": [-0.16, 0.22, 10.7, 11.1, 11.4], "RPBE": [-0.23, 0.23, 10.6, 11.1, 11.4], "bonds_at_the_saddle": "Rh–C 2.57 Å", "log10_prefactor": 13.1}, {"step": "RhCl* → Rh* + Cl*", "rev-vdW-DF2": [-0.03, 0.23, 10.4, 10.8, 11.1], "r²SCAN+rVV10": [0.0, 0.24, 10.3, 10.7, 11.0], "optB88-vdW": [-0.06, 0.19, 10.8, 11.1, 11.4], "RPBE": [-0.1, 0.2, 10.7, 11.1, 11.3], "bonds_at_the_saddle": "Rh–Cl 2.63 Å", "log10_prefactor": 12.8}, {"step": "CO* → CO(g)", "times": "2", "rev-vdW-DF2": [2.17, 2.17, -6.7, -2.8, -0.1], "r²SCAN+rVV10": [2.37, 2.37, -8.8, -4.5, -1.6], "optB88-vdW": [2.11, 2.11, -6.1, -2.3, 0.3], "RPBE": [1.76, 1.76, -2.3, 0.9, 3.0], "log10_prefactor": 16.3}, {"step": "Cl* + Si* → SiCl*", "times": "1/2", "rev-vdW-DF2": [0.41, 0.9, 3.2, 4.8, 6.0], "r²SCAN+rVV10": [0.42, 0.94, 2.7, 4.5, 5.7], "optB88-vdW": [0.4, 0.9, 3.1, 4.8, 6.0], "RPBE": [0.28, 0.96, 2.5, 4.3, 5.6], "bonds_at_the_saddle": "Si–Cl 2.81 Å", "log10_prefactor": 12.7}, {"step": "SiCl* + Cl* → SiCl2*", "times": "1/2", "rev-vdW-DF2": [1.2, 1.22, -0.5, 1.8, 3.4], "r²SCAN+rVV10": [1.34, 1.37, -2.0, 0.5, 2.3], "optB88-vdW": [1.19, 1.21, -0.4, 1.9, 3.4], "RPBE": [1.29, 1.31, -1.4, 1.0, 2.7], "bonds_at_the_saddle": "Si–Cl 2.52 Å", "log10_prefactor": 12.5}, {"step": "SiCl2* → SiCl2(g)", "times": "1/2", "rev-vdW-DF2": [3.87, 3.87, -23.3, -16.4, -11.5], "r²SCAN+rVV10": [4.5, 4.5, -30.2, -22.0, -16.3], "optB88-vdW": [3.71, 3.71, -21.7, -15.0, -10.3], "RPBE": [2.81, 2.81, -12.1, -7.1, -3.6], "log10_prefactor": 17.6}, {"step": "Rh* → Rh(s)", "reaction_energy_eV": {"rev-vdW-DF2": -0.4, "r²SCAN+rVV10": -0.39, "optB88-vdW": -0.38, "RPBE": -0.34}}]}, {"dose": "SiH4", "sum": "1/2 SiH4(g) → H2(g) + 1/2 Si*", "steps": [{"step": "SiH4(g) → SiH* + 3 H*", "times": "1/2", "note": "No minimum was found for SiH4*, whose pieces stand for it.", "rev-vdW-DF2": [-4.35, 0.0, 5.2, 5.1, 5.1], "r²SCAN+rVV10": [-4.97, 0.0, 5.2, 5.1, 5.1], "optB88-vdW": [-4.04, 0.0, 5.2, 5.1, 5.1], "RPBE": [-3.47, 0.0, 5.2, 5.1, 5.1]}, {"step": "SiH* → Si* + H*", "times": "1/2", "rev-vdW-DF2": [-0.36, 0.01, 13.0, 13.1, 13.1], "r²SCAN+rVV10": [-0.36, 0.01, 13.0, 13.1, 13.1], "optB88-vdW": [-0.33, 0.04, 13.0, 13.1, 13.1], "RPBE": [-0.31, 0.03, 13.0, 13.1, 13.1], "bonds_at_the_saddle": "Si–H 2.02 Å", "log10_prefactor": 13.2}, {"step": "2 H* → H2*, with no saddle by assumption", "note": "Many starts of H2* fell apart as they relaxed on the learned potential PET-MAD, so the simulation lets it split and rejoin with no saddle, beside any path that has one. DFT didn't test that.", "reaction_energy_eV": {"rev-vdW-DF2": 0.54, "r²SCAN+rVV10": 0.6, "optB88-vdW": 0.52, "RPBE": 0.48}}, {"step": "H2* → H2(g)", "rev-vdW-DF2": [0.59, 0.59, 8.3, 9.3, 10.0], "r²SCAN+rVV10": [0.75, 0.75, 6.5, 7.8, 8.7], "optB88-vdW": [0.52, 0.52, 9.0, 9.8, 10.4], "RPBE": [0.38, 0.38, 10.5, 11.1, 11.5], "log10_prefactor": 14.4}]}]}, "competing_reactions": {"fastest_steps_of_each_reactant_and_ligand": {"RhCl(CO)2*": [{"step": "RhCl(CO)2* → Rh(CO)2* + Cl*", "note": "Its lowest proposed path had no saddle. Any further barrier is the height of a pose on that path over the lowest one.", "rev-vdW-DF2": [-0.54, 0.0, 13.0, 13.1, 13.1], "r²SCAN+rVV10": [-0.56, 0.0, 13.0, 13.1, 13.1], "optB88-vdW": [-0.53, 0.0, 13.0, 13.1, 13.1], "RPBE": [-0.71, 0.0, 13.0, 13.1, 13.1], "log10_prefactor": 13.1}, {"step": "RhCl(CO)2* → RhCl(CO)* + CO*", "values": "as above"}, {"step": "RhCl(CO)2* + Si* → Rh(CO)2* + SiCl*", "rev-vdW-DF2": [-0.12, -4.0, -1.1, 0.9], "r²SCAN+rVV10": [-0.14, 1.75, -6.2, -2.9, -0.6], "optB88-vdW": [-0.13, 1.45, -3.0, -0.3, 1.6], "RPBE": [-0.43, 1.43, -2.7, -0.1, 1.8], "bonds_at_the_saddle": "Rh–Cl 3.01 Å, Cl–Si 2.43 Å", "log10_prefactor": 12.5}, {"step": "RhCl(CO)2* → RhCl(CO)2(g)", "rev-vdW-DF2": [4.38, 4.38, -28.6, -20.6, -15.0], "r²SCAN+rVV10": [4.92, 4.92, -34.4, -25.4, -19.1], "optB88-vdW": [4.29, 4.29, -27.6, -19.8, -14.3], "RPBE": [2.63, 2.63, -10.0, -5.2, -1.9], "log10_prefactor": 17.9}], "CO*": [{"step": "CO* → C* + O*", "rev-vdW-DF2": [0.45, 1.7, -5.8, -2.8, -0.6], "r²SCAN+rVV10": [0.34, 1.67, -5.5, -2.5, -0.4], "optB88-vdW": [0.59, 1.78, -6.7, -3.5, -1.2], "RPBE": [0.75, 2.07, -9.8, -6.0, -3.4], "bonds_at_the_saddle": "C–O 2.04 Å", "log10_prefactor": 12.2}, {"step": "CO* → CO(g)", "values": "as above"}]}, "the_precursor_alone": {"about": "One dose and purge of the precursor on the clean face at 400 °C, in rev-vdW-DF2's simulation.", "gases_given_off_less_taken_up_per_nm2": {"CO(g)": 6400, "RhCl(CO)2(g)": -2700, "Cl2(g)": 1600, "[RhCl(CO)2]2(g)": -230, "Cl(g)": 0.023}, "left_on_each_nm2": {"Cl*": 2.2, "RhCl3*": 2.0}, "doubt": "For its gases to leave at 400 °C, the model's crowding has to weaken their binding: Cl2's by at least 2.7 eV. On a real face they may stay, or react in another way.", "one_of_its_routes": "RhCl(CO)2(g) → Rh(s) + 1/2 Cl2(g) + 2 CO(g)", "steps": [{"step": "RhCl(CO)2(g) → RhCl(CO)2*", "rev-vdW-DF2": [-4.38, 0.0, -1.6, 0.5, 2.0], "r²SCAN+rVV10": [-4.92, 0.0, -2.8, -0.5, 1.1], "optB88-vdW": [-4.29, 0.0, -1.8, 0.4, 1.8], "RPBE": [-2.63, 0.0, 1.5, 3.0, 3.6]}, {"step": "RhCl(CO)2* → RhCl(CO)* + CO*", "values": "as above"}, {"step": "RhCl(CO)* → RhCl* + CO*", "values": "as above"}, {"step": "RhCl* → Rh* + Cl*", "values": "as above"}, {"step": "CO* → CO(g)", "times": "2", "values": "as above"}, {"step": "2 Cl* → Cl2(g)", "times": "1/2", "note": "No minimum was found for Cl2*, whose pieces stand for it.", "rev-vdW-DF2": [4.93, 4.93, -36.4, -27.4, -21.1], "r²SCAN+rVV10": [5.48, 5.48, -42.3, -32.2, -25.2], "optB88-vdW": [4.94, 4.94, -36.5, -27.5, -21.2], "RPBE": [4.22, 4.22, -28.8, -21.1, -15.8], "log10_prefactor": 15.9}, {"step": "Rh* → Rh(s)", "values": "as above"}]}, "by_thermodynamics": {"about": "Each reactant's most favourable overall reaction by itself or with the film, whatever its rate, among the calculated solids and this network's gases, by rev-vdW-DF2's free energy at 300 °C.", "[RhCl(CO)2]2": {"reaction": "[RhCl(CO)2]2(g) → 2 Rh(s) + 2 C(s) + 2 CO2(g) + Cl2(g)", "electronic energy, and free energy at 200, 300 and 400 °C with each gas at 1 bar, in eV": {"rev-vdW-DF2": [-0.03, -0.9, -1.07, -1.24], "r²SCAN+rVV10": [0.23, -0.64, -0.81, -0.98], "optB88-vdW": [0.19, -0.68, -0.85, -1.02], "RPBE": [0.94, 0.07, -0.1, -0.27]}, "agreement": "The functionals agree on the sign at 300 °C, where they differ by up to 0.97 eV, or 137% of its mean size."}, "SiH4": {"reaction": "2 Rh(s) + SiH4(g) → Rh2Si(s) + 2 H2(g)", "electronic energy, and free energy at 200, 300 and 400 °C with each gas at 1 bar, in eV": {"rev-vdW-DF2": [-2.31, -2.84, -2.94, -3.04], "r²SCAN+rVV10": [-2.44, -2.97, -3.07, -3.17], "optB88-vdW": [-2.1, -2.63, -2.73, -2.83], "RPBE": [-2.12, -2.65, -2.75, -2.85]}, "agreement": "The functionals agree on the sign at 300 °C, where they differ by up to 0.34 eV, or 12% of its mean size."}}, "decomposition_in_the_gas": {"method": "Single points in Gaussian bases in our DFT code, on PBE0-D3(BJ) structures, for the single steps that a search with the learned potential OrbMol-v2 found likeliest. Saddles have transition-state theory's rates, and bonds that break without one a ceiling, from rejoining at every collision. The rates are for 10 Pa of the vapour in 100 Pa of N2, and are forward ones alone, so less is lost where the products rejoin. Surfaces, chains and routes of several steps aren't counted, and can be far faster. Against 5 measured rates of silanes' and aluminium alkyls' eliminations at high pressure, the rates were off by a mean factor of 18.1 in ωB97M-V, 19.8 in PBE0-D3(BJ) and 86.0 in r²SCAN-D4. As free-energy barriers, in ωB97M-V, 8 differences between them of over 0.2 eV (0.68 on average) were 29% off, and 100% had the right sign. So ωB97M-V missed our pass mark (tenfold, with differences under 50% off and 85% right in sign). No transition metal's rate was checked, nor the slowing at low pressure. These rates aren't in the simulation.", "[RhCl(CO)2]2": {"fastest_at_400_°C": "Rh2Cl2(CO)4 → Rh2Cl2(CO)3 + CO", "log10 of a ceiling on the calculated channels' forward rate per second at 200, 300 and 400 °C": {"ωB97M-V": [-3.2, 0.6, 3.3], "PBE0-D3(BJ)": [-6.4, -2.0, 1.1], "r²SCAN-D4": [-8.6, -3.8, -0.5], "ωB97M(2)": [-6.1, -1.8, 1.2]}, "notes_on_the_results": {"doubts": ["The splitting of Rh2Cl2(CO)4 isn't counted as decomposition. In ωB97M-V, under 0.1% of the formula units in 10 Pa are single RhCl(CO)2 at 100 °C, and 0.156% at 400 °C. The total lacks their reactions with each other, and the oligomers' own channels, but for a neutral ligand's loss."]}}, "SiH4": {"fastest_at_400_°C": "SiH4 → SiH2 + H2", "doubts": ["This molecule is one of the check's. At 837 °C and high pressure, ωB97M-V's rate for single molecules is 7.4 times too slow."], "log10 of the calculated channels' forward rate per second at 200, 300 and 400 °C": {"ωB97M-V": [-13.9, -9.4, -6.3], "PBE0-D3(BJ)": [-14.8, -10.2, -6.9], "r²SCAN-D4": [-15.2, -10.5, -7.2], "ωB97M(2)": [-14.9, -10.2, -7.0], "CCSD(T)": [-14.4, -9.8, -6.7]}}}}, "simulated_growth": {"about": "Simulated every 25 °C. Growth is the metal's atoms a nm² in the last cycle, and counts from 0.15. It's unlimited, as in chemical vapour deposition, if it's over 30 or if a dose of the precursor by itself still deposits over a quarter as much after 200 to 1,900 s of it, on the shared steps, which lack any traps or routes that this cycle's add. That deposit may then still be changing, by tenfold or more. What one reactant deposits otherwise is named at about that share, and etching is a net loss of the metal. Such rates assume an endless supply of gas. Self-limited growth needn't be saturated, since the cycle may clear the residues that stop a reactant by itself. A window is where growth is self-limited, the metal's share of the deposit is within 9 at.% of the film's, the precursor doesn't go on depositing with its residues, and no foreign solid is named. One is named only if it's favoured at the end of every dose (in unlimited growth, of the precursor's), among the elements and the incomplete set of compounds, nearly all binary, that were calculated. The face also has to hold over one atom a nm² of each of its foreign elements, even if only in whole ligands, so a solid may be favoured within a window too. Of several, the one that gains most for each of its atoms is named, though another may be more stable. Where the cycles swing, and no solid passes that test in all of them, one that passes it in over half of them is named. Wherever growth passed those tests as self-limited, up to five cycles were also run with the precursor's dose 100 times as long, and likewise with that of any co-reactant with Al or Zn. The precursor's part of a deposit is its metal, and that co-reactant's is all the rest. Unless that part was then under 4.5 atoms a nm², or under 7.5 times the usual growth, whole runs followed with the dose 10 and 100 times as long, and one that swings gives its mean. A rise from one length to the next is steep if each usual dose's length adds over 0.15 atoms a nm², and over a quarter of the usual growth. Growth doesn't count as self-limited where that part passes 45 atoms a nm² (80 for the precursor on a metal, with a co-reactant of Si or B, or with one of Al or Zn where the precursor alone deposits under 0.15) with or after a steep rise, even if it then levels off. Where the hundredfold dose gave under 45, but over 13.5 and over 22.5 times the usual growth, a dose 1,000 times as long was run too, which counts only if its own rise is steep. All those runs start from the clean face, which a longer dose can poison sooner, so a rise can be missed. The amounts are given up to 400 °C, and not for the further runs. All four functionals put every checked deposition from a halide, a carbonyl or RuO4 too far uphill, by about half of its enthalpy's mean size, so a lack of growth, or etching, may be false even where they agree.", "doubt": "In the model all sites are alike, and each fragment and top has the best place that was found, so on this face every site can act as the step's edge, and the terraces have no paths of their own. The precursor's carbon has no sink in the model's main runs, so any that stays shuts the face, and limits the growth by assumption. A lack of deposition by the precursor alone, or a window's upper end, is therefore no sign that it's stable. In the other limit, if its carbon can also become graphite with no barrier, which may be too easy, the precursor alone first goes on depositing at 175 °C in rev-vdW-DF2. Only bare C atoms and chains become graphite, so any other fragments can jam the face, and delay that by over 100 K. RhCl3 (which is assumed to be as volatile as RhI3) leaves as fast as its vapour pressure in the model allows at 475 to 575 °C in rev-vdW-DF2; 550 to 650 °C in r²SCAN+rVV10; 525 to 650 °C in optB88-vdW. That rate is an upper bound, and the pressure can be several powers of ten off, so any etching, onset or end of growth there is unsure. At 150 to 200 °C in rev-vdW-DF2; 200 to 250 °C in r²SCAN+rVV10; 125 to 200 °C in optB88-vdW growth counts as unlimited only because it's over 30 atoms a nm². It may be saturated, since one layer of Si or B can reduce about 70. At 100 to 125 °C in rev-vdW-DF2; 150 to 175 °C in r²SCAN+rVV10; 75 to 100 °C in optB88-vdW the cycles don't settle, but swing, and their mean is given. Such swings need the model's uniform layer, and may not be real. Near or below the simulated amounts of Si*, DFT's layers rebuild the face or react, so their saturation is unsure, and a real face may go on reacting.", "rev-vdW-DF2": {"outcomes": {"50 to 75 °C": "no growth of Rh, with solid Si favoured", "100 °C": "self-limited growth, with solid Rh3Si4 favoured", "125 °C": "self-limited growth, with solid Rh2Si favoured", "200 to 650 °C": "unlimited growth"}, "°C": [100, 150, 200, 250, 300, 350, 400], "Rh in a cycle": [0.48, 43, 66, 76, 170, 740, 3200], "Rh from the precursor alone, with no sink for its carbon": [0, 0.032, 0.72, 11, 100, 670, 3200], "Rh from the precursor alone, if its residues can form solids, and its carbon graphite, with no barrier": [0, 0.032, 0.72, 11, 100, 670, 3200], "atoms a nm² in a cycle with longer doses of [RhCl(CO)2]2": {"100 °C, where a longer dose's amounts are still changing": {"times as long": [1, 10, 100], "Rh": [0.48, 0.85, 48]}}, "earlier_cycles_that_did_grow_where_the_last_doesn't,_if_ten_or_more": {"50 °C": 19}, "where_the_layer_swings_from_cycle_to_cycle_so_that_the_last_ones'_mean_is_given": "100 to 125 °C", "C left in broken ligands by its first dose": [0, 0, 0, 0, 0, 0, 0], "at_75_°C_where_the_cycles_give_no_growth": {"left_on_each_nm2": {"Si*": 24, "RhCl3*": 2.9}, "most_limiting_step": "Cl* + Si* → SiCl*, in the dose and purge of SiH4. Its barrier on the bare face is 0.90 eV. Made ten times faster both ways, it raises the growth a few cycles later from 0.002 to 0.0046, the most of 9 tried that pile up no residue. Over the last 20 of 200 more cycles the mean growth is 0.012 with that haste, and 0.0019 without."}}, "r²SCAN+rVV10": {"outcomes": {"50 to 125 °C": "no growth of Rh, with solid Si favoured", "150 °C": "self-limited growth, with solid Si favoured", "175 °C": "self-limited growth, with solid Rh2Si favoured", "200 to 225 °C": "unlimited growth, with solid Rh2Si favoured", "250 to 650 °C": "unlimited growth"}, "°C": [100, 150, 200, 250, 300, 350, 400], "Rh in a cycle": [0, 0.43, 41, 66, 72, 130, 420], "Rh from the precursor alone, with no sink for its carbon": [0, 0, 0.034, 0.53, 7.0, 62, 360], "Rh from the precursor alone, if its residues can form solids, and its carbon graphite, with no barrier": [0, 0, 0.034, 0.53, 7.0, 62, 360], "atoms a nm² in a cycle with longer doses of [RhCl(CO)2]2": {"150 °C": {"times as long": [1, 10, 100], "Rh": [0.43, 22, 64]}}, "earlier_cycles_that_did_grow_where_the_last_doesn't,_if_ten_or_more": {"75 °C": 22}, "where_the_layer_swings_from_cycle_to_cycle_so_that_the_last_ones'_mean_is_given": "150 to 175 °C", "C left in broken ligands by its first dose": [0, 0, 0, 0, 0, 0, 0], "at_125_°C_where_the_cycles_give_no_growth": {"left_on_each_nm2": {"Si*": 24, "RhCl3*": 2.9}, "most_limiting_step": "RhCl* → Rh* + Cl*, in the dose and purge of [RhCl(CO)2]2. Its barrier on the bare face is 0.24 eV. Made ten times faster both ways, it raises the growth a few cycles later from 0.004 to 0.0095, the most of 9 tried that pile up no residue. Over the last 20 of 200 more cycles the mean growth is 0.053 with that haste, and 0.004 without. It makes a bare adatom, which real growth may not need."}}, "optB88-vdW": {"outcomes": {"50 °C": "no growth of Rh, with solid Si favoured", "75 °C": "self-limited growth, with solid Si favoured", "100 °C": "self-limited growth, with solid Rh2Si favoured", "125 to 150 °C": "unlimited growth, with solid Rh2Si favoured", "175 to 650 °C": "unlimited growth"}, "°C": [100, 150, 200, 250, 300, 350, 400], "Rh in a cycle": [21, 51, 65, 72, 130, 500, 2100], "Rh from the precursor alone, with no sink for its carbon": [0, 0.018, 0.44, 7.4, 70, 440, 2100], "Rh from the precursor alone, if its residues can form solids, and its carbon graphite, with no barrier": [0, 0.018, 0.44, 7.4, 70, 440, 2100], "atoms a nm² in a cycle with longer doses of [RhCl(CO)2]2": {"75 °C": {"times as long": [1, 10, 100, 1000], "Rh": [0.24, 0.33, 44, 63]}}, "where_the_layer_swings_from_cycle_to_cycle_so_that_the_last_ones'_mean_is_given": "75 to 100 °C", "C left in broken ligands by its first dose": [0, 0, 0, 0, 0, 0, 0], "at_50_°C_where_the_cycles_give_no_growth": {"left_on_each_nm2": {"Si*": 24, "RhCl3*": 2.9}, "most_limiting_step": "Cl* + Si* → SiCl*, in the dose and purge of SiH4. Its barrier on the bare face is 0.90 eV. Made ten times faster both ways, it raises the growth a few cycles later from 0.0011 to 0.0028, the most of 9 tried that pile up no residue. Over the last 20 of 200 more cycles the mean growth is 0.12 with that haste, and 0.00098 without."}}, "RPBE": {"outcomes": {"50 to 100 °C": "no growth of Rh, with solid RhSi favoured", "125 °C": "self-limited growth, with solid RhSi favoured", "150 °C": "growth, with solid RhSi favoured; the deposit rises steeply with a longer dose of [RhCl(CO)2]2, to several layers", "175 to 650 °C": "unlimited growth"}, "°C": [100, 150, 200, 250, 300, 350, 400], "Rh in a cycle": [0.024, 6.4, 70, 170, 1100, 6600, 24000], "Rh from the precursor alone, with no sink for its carbon": [0.0093, 0.34, 6.9, 110, 1100, 6500, 24000], "Rh from the precursor alone, if its residues can form solids, and its carbon graphite, with no barrier": [0.0093, 0.34, 6.9, 110, 1100, 6500, 24000], "atoms a nm² in a cycle with longer doses of [RhCl(CO)2]2": {"125 °C": {"times as long": [1, 10, 100], "Rh": [0.38, 64, 69]}, "150 °C": {"times as long": [1, 10, 100], "Rh": [6.4, 67, 87]}}, "C left in broken ligands by its first dose": [0, 0, 0, 0, 0, 0, 0], "at_100_°C_where_the_cycles_give_no_growth": {"left_on_each_nm2": {"Si*": 24, "RhCl3*": 2.8, "Cl*": 0.072}, "most_limiting_step": "Cl* + Si* → SiCl*, in the dose and purge of [RhCl(CO)2]2. Its barrier on the bare face is 0.96 eV. Made ten times faster both ways, it raises the growth a few cycles later from 0.024 to 0.14, the most of 10 tried that pile up no residue. Over the last 20 of 200 more cycles the mean growth is 0.14 with that haste, and 0.024 without."}}, "rev-vdW-DF2, if every adsorbate crowds every other": {"50 to 650 °C": "no growth of Rh, with solid RhSi favoured"}, "rev-vdW-DF2, if a metal atom can join or leave the film with one halogen, as at a kink": {"50 °C": "no growth of Rh, with solid Si favoured", "75 °C": "self-limited growth, with solid Si favoured", "100 to 650 °C": "unlimited growth"}}, "one_simulated_cycle": {"about": "The mean of the last 46 of the 100 cycles, which swing, of rev-vdW-DF2's simulation at 125 °C, on each nm². Only the largest amounts are given.", "doses": [{"dose": "[RhCl(CO)2]2", "gases_given_off_less_taken_up": {"CO(g)": 43, "[RhCl(CO)2]2(g)": -11, "SiCl2(g)": 7.5, "HCl(g)": 0.061}, "left_after_its_purge": {"Si*": 12, "SiCl*": 4.5, "RhCl3*": 2.7, "Cl*": 0.34}}, {"dose": "SiH4", "gases_given_off_less_taken_up": {"H2(g)": 18, "SiH4(g)": -9.6, "SiHCl3(g)": 2.1, "HCl(g)": 0.082, "SiH3Cl(g)": 0.011}, "left_after_its_purge": {"Si*": 24, "Cl*": 3.1, "RhCl3*": 1.2, "H*": 0.061}}]}, "simulated_window_up_to_400_°C": {"rev-vdW-DF2": "none", "r²SCAN+rVV10": "none", "optB88-vdW": "none", "RPBE": "none", "agreement": "No functional has one.", "rev-vdW-DF2, if every adsorbate crowds every other": "none", "rev-vdW-DF2, if a metal atom can join or leave the film with one halogen, as at a kink": "none", "self-limited growth, without the window's other conditions": {"rev-vdW-DF2": "100 to 125 °C", "r²SCAN+rVV10": "150 to 175 °C", "optB88-vdW": "75 to 100 °C", "RPBE": "125 °C"}}}